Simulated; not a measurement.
{"formula": "ZnCoCr4O8", "space_group": "F-43m", "property": "lattice thermal conductivity", "of": {"temperature_K": 600}, "method": {"name": "the phonons' Boltzmann equation with three-phonon, four-phonon and isotope scattering but none by spins, and wave-like tunnelling between branches, on forces from r²SCAN+U", "program": "The DFT code, phono3py 4.13 and FourPhonon 1.3, with our own scripts for the force constants", "known_error": "In our test of r²SCAN near 300 K on 44 crystals that are bonded in three dimensions, it lay typically 13% above single crystals' measured values and 50% above polycrystals', and one in ten was off by a factor of 2. None of those was a metal or a magnet, or held hydrogen."}, "notes": ["The conductivity is a mean over directions, for the perfect lattice as it is at 0 K, whether or not that survives to this temperature.", "The force constants were fitted to the forces in 28 randomly displaced supercells, with Born charges found by perturbation theory with PBEsol+U, on the crystal as relaxed in that, with a U of 3.32 eV on Co and 2.8 eV on Cr.", "The strongest bonds set the cubic forces' share, which says little of a loosely held atom.", "The carriers' medians are weighted by the heat that each mode carries, and that of the free path needn't be the product of the other two. These medians follow whichever modes still carry the heat, so more scattering can raise them.", "Branches are counted from the lowest at each wavevector.", "The phonons' mesh has 729 wavevectors, and a listed mode's share of the heat is that of all its equivalent wavevectors together. The modes nearest Γ also stand for the longer waves that the mesh misses, so their shares, and those of the lowest frequencies, depend on the mesh.", "Tunnelling between branches is in the conductivity, and is left out of the shares of the heat and of the medians.", "The crystal is taken as perfectly ordered, and any mixing of its elements on one kind of site, as in a solid solution, would usually lower the conductivity, and greatly if their masses differ widely.", "An element's sites are numbered in the order in which the structure lists them.", "The heat capacity and the diffusivity too are the vibrations' alone.", "Wavevectors q are in the reciprocal axes of the conventional cell.", "The remaining notes are on the crystal's structure and ground state.", "In our tests on oxides, the gap in r²SCAN with a U missed measured ones by 0.5 eV on average, and was about as often too wide as too narrow.", "r²SCAN+U can choose the wrong magnetic order, or give one to a crystal that really has none."], "caution": "The crystal's structure or ground state is in some doubt; see the notes after the results.", "values": {"conductivity_W_per_m_K": 20, "isotopically_pure_conductivity_W_per_m_K": 20, "conductivity_in_100_nm_grains_W_per_m_K": 11, "frequency_below_which_heat_is_carried_in_100_nm_grains_cm-1": {"50%": 110, "90%": 273}, "percent_of_heat_by_the_lowest_three_branches_in_100_nm_grains": 69, "lattice_thermal_diffusivity_mm2_per_s": 5.4, "isochoric_heat_capacity_MJ_per_m3_K": 3.66, "heat_carriers": {"median_free_path_nm": 82, "median_speed_km_per_s": 3.8, "median_lifetime_ps": 19, "percent_of_heat_capacity_that_carries_half_the_heat": 0.8}, "frequency_below_which_heat_is_carried_cm-1": {"50%": 81, "90%": 239}, "percent_of_heat_by_frequency_cm-1": {"0 to 50": 16, "50 to 100": 44, "100 to 150": 21, "150 to 200": 3, "200 to 250": 7, "250 to 300": 4, "over 300": 4}, "percent_of_heat_by_branch": {"1": 26, "2": 33, "3": 24, "4": 1, "5": 0, "6": 1, "7 to 42": 16}, "modes_that_carry_the_most_heat": [{"branch": 3, "at": "q = (1/9, 1/9, 1/9)", "equivalent_wavevectors": 8, "frequency_cm-1": 60, "speed_km_per_s": 7.7, "lifetime_ps": 51, "percent_of_heat": 8.9}, {"branch": 2, "at": "q = (2/9, 2/9, 0)", "equivalent_wavevectors": 12, "frequency_cm-1": 52, "speed_km_per_s": 4.2, "lifetime_ps": 71, "percent_of_heat": 4.2}, {"branch": 2, "at": "q = (2/9, 0, 0)", "equivalent_wavevectors": 6, "frequency_cm-1": 37, "speed_km_per_s": 4.1, "lifetime_ps": 110, "percent_of_heat": 3.8}, {"branch": 1, "at": "q = (2/9, 0, 0)", "equivalent_wavevectors": 6, "frequency_cm-1": 37, "speed_km_per_s": 4.1, "lifetime_ps": 110, "percent_of_heat": 3.8}, {"branch": 2, "at": "q = (1/3, 1/9, 1/9)", "equivalent_wavevectors": 24, "frequency_cm-1": 58, "speed_km_per_s": 3.8, "lifetime_ps": 42, "percent_of_heat": 3.8}, {"branch": 1, "at": "q = (1/9, 1/9, 1/9)", "equivalent_wavevectors": 8, "frequency_cm-1": 28, "speed_km_per_s": 3.6, "lifetime_ps": 95, "percent_of_heat": 3.7}, {"branch": 2, "at": "q = (1/9, 1/9, 1/9)", "equivalent_wavevectors": 8, "frequency_cm-1": 28, "speed_km_per_s": 3.6, "lifetime_ps": 95, "percent_of_heat": 3.7}, {"branch": 3, "at": "q = (1/3, 1/9, 1/9)", "equivalent_wavevectors": 24, "frequency_cm-1": 109, "speed_km_per_s": 7.0, "lifetime_ps": 12, "percent_of_heat": 3.6}], "heat_capacity_weighted_anharmonic_linewidth_percent_of_frequency": 1.2, "cubic_forces_at_classical_thermal_displacements_percent_of_harmonic": 21, "four_phonon_percent_of_heat_carrying_phonons_scattering": 9, "tunnelling_percent_of_conductivity": 3}, "structure": {"cell": {"a": 8.339}, "sites": [["Zn", "4a", 0, 0, 0], ["Co", "4c", 0.25, 0.25, 0.25], ["Cr", "16e", 0.625, 0.625, 0.625], ["O", "16e", 0.3867, 0.3867, 0.3867], ["O", "16e", 0.8639, 0.8639, 0.8639]], "relaxed_in": "r²SCAN+U (U = 2.3 eV on Co and 1 eV on Cr)", "starting_structure": "a calculated one from the Materials Project"}, "ground_state": {"method": "r²SCAN+U", "program": "dft", "energy_above_hull_meV_per_atom": 1, "magnetic_order": "antiferromagnetic", "kind_of_order_is_decided_in_this_method": false}, "notes_on_the_results": {"notes": ["The forces are those of the antiferromagnetic state that was calculated, at 0 K. Its spins or orbitals then have less symmetry than the crystal, so the fit averages the force constants over their domains, and misses the harmonic forces by 5.4%. Heat that the spins carry is left out, and so is their scattering of phonons. That scattering would lower the lattice's part, above all where the spins are disordered. In our test at 300 K, MnF₂, MnO and MnTe, and NiO and Fe₂O₃ with a U, came out at 0.7 to 1.4 times their measured conductivities, but Cr₂O₃ at 3.4 times.", "The conductivity would be 10% higher without four-phonon scattering, and unchanged in the relaxation-time approximation.", "Our own correction for the longest sound waves, which phono3py's mesh samples poorly, gives 14% of the conductivity.", "The grains' walls are taken to scatter every phonon. The conductivity in grains includes 0.48 W/(m K) of tunnelling, which was calculated again with the walls' scattering added to the modes' widths.", "By the fitted force constants, the lowest optical mode at Γ is 183 cm⁻¹, with 76% of its kinetic energy on Zn and 13% on Cr; and the lowest mode of the waves that double the cell, at L, is 107 cm⁻¹, moving the atoms mostly across the wavevector, with 48% of its kinetic energy on Cr, 27% on O (14% on O1 and 14% on O2), 14% on Zn and 11% on Co. A mode can be low because its atoms are heavy, so these shares needn't show which atom is held most loosely.", "A separate calculation of its harmonic spectrum, by frozen waves, found no imaginary mode at its own wavevectors.", "The remaining notes are on the crystal's structure and ground state.", "The magnetic order is undecided, since the lowest states are too close to rank with confidence.", "The gap depends on the order: in r²SCAN+U and on the same k-points, another state, with a net moment of 3.0 μB per formula unit, has a gap that is 0.35 eV narrower.", "In its magnetic order, a distortion strains the crystal by up to 0.5% and shifts atoms by up to 0.02 Å, which is averaged out in the structure that is given."]}, "run_times": {"this_property": ["Drawing of randomly displaced supercells: 2 s on 4 vCPUs (AMD EPYC).", "r²SCAN+U single point, 32 runs (spin-polarised): from 20 s (112 atoms, 2 k-points) to 2.5 min (140 atoms, 6 k-points) on 16 vCPUs (AMD EPYC), summing to 40 min.", "PBEsol+U single point, 2 runs (28 atoms, 32 k-points, spin-polarised): 25 to 30 s each on 4 vCPUs (AMD EPYC).", "PBEsol+U single point (28 atoms, 192 k-points, spin-polarised): 28 s on 16 vCPUs (AMD EPYC).", "PBEsol+U search for the lowest filling of the orbitals (28 atoms, 15 k-points, spin-polarised, light settings): 92 s on 4 vCPUs (AMD EPYC).", "PBEsol+U relaxation (28 atoms, 32 k-points, spin-polarised, 5 steps): 23 s on 16 vCPUs (AMD EPYC).", "PBEsol+U single point with band energies, 3 runs (28 atoms, 192 k-points, spin-polarised): from 38 s (bands at 43 k-points) to 60 s (bands at 87 k-points) on 16 vCPUs (AMD EPYC), summing to 2.3 min.", "PBEsol+U DFPT permittivity and Born charges with their ground state (28 atoms, 64 k-points, further k-points of its own for the field's response, spin-polarised): 73 s on 16 vCPUs (AMD EPYC).", "phono3py and FourPhonon, phonon Boltzmann transport with three-phonon scattering and randomly sampled four-phonon processes, after a fit of force constants to given forces (14 atoms, 729 three-phonon q-points): 74 s on 16 vCPUs (Intel Xeon).", "Together these used 12 vCPU-hours."]}}